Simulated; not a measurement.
{"formula": "MgWO4", "space_group": "I4_1/amd", "property": "spin–orbit splittings at the band edges", "method": {"name": "r²SCAN with spin–orbit coupling", "program": "dft", "known_error": "In our tests on 11 semiconductors with no atom heavier than tellurium, r²SCAN's split-off energies were typically 5% under the measured ones (in Carrier and Wei, arXiv:cond-mat/0403409), while its gaps are usually too narrow, and its spin splittings have had only one test against measurement (Sakano et al., arXiv:1205.3005)."}, "notes": ["The bands, and so the gap, were made self-consistent with spin–orbit coupling, with no atom moved.", "The crystal has an inversion, which with time reversal keeps every level twofold, so no band's spins are split.", "The remaining notes are on the crystal's structure and ground state.", "In a wide-gap oxide of Ti, V, Nb, Ta, Mo or W, the gap in r²SCAN is typically 0 to 15% below the measured edge of absorption, by our tests."], "caution": "The crystal's structure or ground state is in some doubt; see the notes after the results.", "values": {"r²SCAN_gap_without_the_coupling_eV": 4.96, "r²SCAN_gap_with_the_coupling_eV": 4.95, "valence_top_at": "Γ", "conduction_bottom_at": "Γ", "valence_spin_splitting_meV": 0, "valence_spin_splitting_coefficient_α_eV_Å": 0, "conduction_spin_splitting_meV": 0, "conduction_spin_splitting_coefficient_α_eV_Å": 0}, "measured": ["Measured on MgWO4 (wolframite, monoclinic, P2/c): band gap 4.06 eV.", "Measured on MgWO4 (P2/c): band gap 4.95 eV (77 K, excitation threshold of thermally stimulated luminescence)."], "structure": {"origin_choice": 2, "cell": {"a": 6.719, "c": 6.742}, "sites": [["Mg", "4a", 0, 0.75, 0.125], ["W", "4b", 0, 0.25, 0.375], ["O", "16h", 0, 0.0378, 0.2178]], "relaxed_in": "r²SCAN", "starting_structure": "a guess, made by putting other elements into a known structure and scaling its cell"}, "ground_state": {"method": "r²SCAN", "program": "dft", "energy_above_hull_meV_per_atom": 135, "magnetic_order": "none"}, "notes_on_the_results": {"notes": ["Without the coupling, neither edge is a threefold level that lies clear of the other bands, so no split-off energy is given.", "The remaining notes are on the crystal's structure and ground state.", "The crystal lies 135 meV per atom above another structure of this formula, a measured one (COD 9013903) in space group P2/c."]}, "run_times": {"this_property": ["r²SCAN+SOC single point with band energies (12 atoms, 4×4×4 k-mesh, with a search for the band edges over many further k-points): 8 s on 16 vCPUs (Intel Xeon)."]}}